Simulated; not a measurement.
{"title": "the dangling bond of (*Si)₂(*SiH)Si• taking F from IF₅, on Si(100)-(2×1), with one H on each dimer atom", "sort": "a dangling bond's halogenation", "process": "chemical etching, by neutral molecules or atoms in a vacuum, with no ions, light or solvent", "equation": "(*Si)₂(*SiH)Si• + IF₅(g) → (*Si)₂(*SiH)SiF + IF₄(g)", "notation": "A star marks an atom that is bound to the rest of the solid, a dot a dangling bond, and (g) one molecule or atom in the gas.", "surface": "Si(100)-(2×1), with one H on each dimer atom. On the reacting Si atom, H was taken off, which leaves a dangling bond.", "molecules": ["IF₅, iodine pentafluoride"], "series": [{"series": "A dangling bond takes a halogen from a molecule (the surface: Si(100)-(2×1), with one H on each dimer atom; the site: 1; the atom's end groups: none; the atom's bonds to the solid: 3)", "what_changes": "the etchant", "here": "IF₅"}, {"series": "A dangling bond takes a halogen from a molecule (the etchant: IF₅; the atom's end groups: none; the atom's bonds to the solid: 3)", "what_changes": "the surface and its site", "here": "Si(100)-(2×1), with one H on each dimer atom; site 1; (*Si)₂(*SiH)Si"}], "method": {"slab": "The slab was cut from the bulk crystal, with 7 atomic layers and an H-capped back. The lowest 2 layers and their H are held. For this record DFT relaxed all but the 32 held atoms of the slab's 79 (Si₅₆H₂₃), in a periodic cell of 10.87 by 10.87 Å at 90° (1.18 nm²) that is 27.5 Å high. The cell's sides and the held atoms' places were set beforehand, with our DFT code, another plane-wave PAW code.", "dft": "Plane-wave PAW DFT in VASP 6.6.1, with a cutoff of 500 eV, a 2×2 mesh of k-points shifted from Γ by 0.5 and 0.5 of a step, Gaussian smearing of 0.01 eV and a dipole correction. Each gas is one molecule in a box, at the same cutoff. The PAW datasets are VASP's F_GW_new, H_GW, I and Si, whose projectors are applied in real space on slabs. Structures were converged on r²SCAN+rVV10's own forces, to 0.03 eV/Å unless a doubt says otherwise, by our optimiser, in which a learned potential only chooses the next point. Each energy is then a single point from a fresh start, with its total moment held at a whole number. Where a closed shell on a slab had orbitals that polarise easily, or a narrow gap, a start with opposed moments was tried too, and a triplet if that won, if the gap was narrow or, in r²SCAN+rVV10, if one atom had filled and empty levels close together. A molecule with a small gap was tried at other total moments. Other methods began from r²SCAN+rVV10's moments, and on a slab kept an open shell's total. The lowest state is given, and that search can miss a lower one. The values in HSE06-D3(BJ), rev-vdW-DF2 and RPBE are such single points on r²SCAN+rVV10's structures, and not those methods' own minima or saddles. RPBE has no dispersion term, so can put a state that dispersion binds, as it does a large adsorbed molecule, far too high. Short launches in RPBE start each run, seed its spins, and print the charges of r²SCAN+rVV10's orbitals, which they then hold still. Their energies and forces, of which VASP can warn, aren't used. HSE06's exact exchange is on VASP's coarser grid (PRECFOCK = Fast), which by an estimate puts about 1% of such cases off by 0.02 to 0.05 eV, or over 10% of a small value.", "search": "Paths were searched with the potential PET-MAD (PET-MAD-S 1.6, learned from r²SCAN without spin), with D3(BJ) added. From 2 choices of reacting atoms it relaxed 80 poses with the bonds half made, tried to climb from 16 of them to saddles, and drove the bonds from 10 other starts, and found 9 paths, repeats included. One of the lowest paths was then tried in DFT. Each saddle has a negative curvature in DFT, and was followed down on both sides. A lower path, or another reaction altogether, may exist. Any barrier between the gas and the path's start wasn't searched for in DFT. Beside those counts, a second search from 40 new starts, with another learned potential, offered DFT no further path. The lowest product was also sought by a second search, from new starts.", "clusters": "A value “on a cluster” is the slab's in HSE06-D3(BJ), plus the named method's less HSE06-D3(BJ)'s on H19F5ISi13, which is cut from each structure around the reacting atoms, with H on its 16 cut bonds. A gas is its own cluster. Those runs are PySCF's, all-electron and scalar-relativistic (X2C), with density fitting and no counterpoise correction. The functionals are in x2c-TZVPPall with added diffuse functions, and the VV10 and rVV10 terms are evaluated on densities that were converged without them. Whatever the cluster leaves out, such as most of a molecule's binding by dispersion, stays the hybrid's. As a test of the cut, the change from r²SCAN+rVV10 to HSE06-D3(BJ) in the barrier differs by 0.01 eV between cluster and slab, or 4% of that value. In six steps of deposition, ωB97M-V's values on a cluster lay a mean 0.07 eV (6%) from its values on the whole slab in our DFT code, mostly binding more, and 0.19 eV (25%) for one adsorption.", "zero_point_terms": "They are harmonic, from the vibrations of 11 atoms at and around the reacting bonds, with all the others held. DFT's are from central differences of 0.03 Å, which soften the turning of an X–H, so that a free H₂'s or HF's reads up to about 200i cm⁻¹. "}, "known_errors": ["For five abstractions of H from silanes and germane by H or Br atoms in the gas, whose measured activation energies are 0.03 to 0.22 eV, r²SCAN+rVV10 and HSE06-D3(BJ) gave no barrier, and CCSD(T) on r²SCAN+rVV10's paths was 67% too low, so all missed our mark. These checks, and any counts of repeated searches, are from calculations in our DFT code, another code. The quickest 26 of 28 steps that were searched afresh in both codes had the same sort of outcome, though in one a search found only a part of the path. Their r²SCAN+rVV10 barriers and other energies differed by a mean 0.018 eV (under 2%), and by at most 0.05 eV but for two reaction energies (0.13 and 0.28 eV), whose searches probably found different products. The other 2 weren't compared.", "In a random 44 steps with a whole barrier, a harder search from another seed moved that by a mean 0.04 eV (3%), and lowered no highest saddle by over 0.05 eV, but in two it found only a barrier 0.3 or 0.5 eV (5 or 48%) higher. Of eight with a partial or stray path, it lowered one by 1.05 eV (75% of those barriers' mean). Of 11 with no barrier, it gave a saddle in one. ", "Energies are electronic ones, extrapolated to no smearing, with no zero-point, thermal or entropy terms and no spin–orbit coupling. They hold for this slab and coverage, and the slab's size wasn't varied for this case."], "doubts": ["Semilocal DFT spreads an unpaired electron too widely, which usually lowers a radical's barriers, and can remove them.", "This is the flat monohydride, whereas a wafer that was last cleaned in HF is rougher and richer in H.", "Some of these results are doubtful; see the notes after them."], "reacting_bonds": {"mechanism_searched": "The reacting Si atom takes F from the molecule, whose rest leaves as a radical.", "site_and_mechanism": "directly", "bonds_to_form": ["Si49–F85"], "bonds_to_break": ["F85–I80"]}, "outcome": "One saddle was found on the path. The step's largest rise is from the path's end to the products apart.", "values": [{"quantity": "barrier", "definition": "The energy of the saddle less that of the path's start.", "eV": {"r²SCAN+rVV10": 0.21, "HSE06-D3(BJ)": 0.24, "rev-vdW-DF2": -0.03, "RPBE": -0.18, "ωB97M-V on a cluster": 0.41}, "agreement": "The slab's 3 methods with dispersion lie on both sides of zero, and span 0.27 eV, or 129% of r²SCAN+rVV10's value. RPBE, without dispersion, has the opposite sign to r²SCAN+rVV10.", "zero_point_term_to_add_eV": {"r²SCAN+rVV10": -0.06}}, {"quantity": "saddle's energy from the gas", "definition": "The energy of the saddle less that of the reactants apart. It's negative where the saddle lies below the gas's level.", "eV": {"r²SCAN+rVV10": -0.13, "HSE06-D3(BJ)": -0.15, "rev-vdW-DF2": -0.37, "RPBE": 0.03, "ωB97M-V on a cluster": 0.05}, "agreement": "The slab's 3 methods with dispersion agree on the sign, and span 0.24 eV, or 185% of r²SCAN+rVV10's value. ωB97M-V on a cluster has the opposite sign to r²SCAN+rVV10.", "zero_point_term_to_add_eV": {"r²SCAN+rVV10": -0.05}}, {"quantity": "reverse barrier, with further reactions", "definition": "The energy of the saddle less that of the path's end. It isn't that of the equation as written, since other bonds have changed too (in the path's end, Si48–F81 formed, and I80–F81 parted).", "eV": {"r²SCAN+rVV10": 2.93, "HSE06-D3(BJ)": 3.14, "rev-vdW-DF2": 2.86, "RPBE": 2.71, "ωB97M-V on a cluster": 3.63}, "agreement": "The slab's 3 methods with dispersion span 0.28 eV, or 10% of r²SCAN+rVV10's value.", "zero_point_term_to_add_eV": {"r²SCAN+rVV10": -0.03}}, {"quantity": "largest rise, with further reactions", "definition": "Each method's own largest rise from one state to a later one, between the reactants and the products, among the states that it calculated. In r²SCAN+rVV10 it's from the path's end to the products apart. It isn't that of the equation as written, since other bonds have changed too (in the path's end, Si48–F81 formed, and I80–F81 parted).", "eV": {"r²SCAN+rVV10": 1.36, "HSE06-D3(BJ)": 1.54, "rev-vdW-DF2": 1.31, "RPBE": 0.69, "ωB97M-V on a cluster": 1.72}, "agreement": "The slab's 3 methods with dispersion span 0.23 eV, or 17% of r²SCAN+rVV10's value.", "zero_point_term_to_add_eV": {"r²SCAN+rVV10": -0.02}}, {"quantity": "adsorption energy", "definition": "The energy of the path's start less that of the reactants apart. It's negative where the gas binds, before it reacts. Only places near the reacting sites were searched.", "eV": {"r²SCAN+rVV10": -0.34, "HSE06-D3(BJ)": -0.39, "rev-vdW-DF2": -0.33, "RPBE": 0.21, "ωB97M-V on a cluster": -0.37}, "agreement": "The slab's 3 methods with dispersion agree on the sign, and span 0.06 eV, or 18% of r²SCAN+rVV10's value. RPBE, without dispersion, has the opposite sign to r²SCAN+rVV10.", "zero_point_term_to_add_eV": {"r²SCAN+rVV10": 0.01}}, {"quantity": "reaction energy", "definition": "The energy of the products apart less that of the reactants apart. It's negative where the step releases energy. The surface after was relaxed from this path's end, and may not be in its lowest form.", "eV": {"r²SCAN+rVV10": -1.7, "HSE06-D3(BJ)": -1.74, "rev-vdW-DF2": -1.92, "RPBE": -1.99, "ωB97M-V on a cluster": -1.86}, "agreement": "The slab's 3 methods with dispersion agree on the sign, and span 0.22 eV, or 13% of r²SCAN+rVV10's value. RPBE, without dispersion, has the same sign as r²SCAN+rVV10.", "zero_point_term_to_add_eV": {"r²SCAN+rVV10": -0.04}}, {"quantity": "reaction energy before anything leaves, with further reactions", "definition": "The energy of the path's end less that of the reactants apart. It isn't that of the equation as written, since other bonds have changed too (in the path's end, Si48–F81 formed, and I80–F81 parted).", "eV": {"r²SCAN+rVV10": -3.06, "HSE06-D3(BJ)": -3.28, "rev-vdW-DF2": -3.22, "RPBE": -2.68, "ωB97M-V on a cluster": -3.59}, "agreement": "The slab's 3 methods with dispersion agree on the sign, and span 0.22 eV, or 7% of r²SCAN+rVV10's value. RPBE, without dispersion, has the same sign as r²SCAN+rVV10.", "zero_point_term_to_add_eV": {"r²SCAN+rVV10": -0.02}}, {"quantity": "desorption energy of what leaves, with further reactions", "definition": "The energy of the products apart less that of the path's end. It includes the surface's relaxation afterwards, and no barrier to it was searched for. It isn't that of the equation as written, since other bonds have changed too (in the path's end, Si48–F81 formed, and I80–F81 parted).", "eV": {"r²SCAN+rVV10": 1.36, "HSE06-D3(BJ)": 1.54, "rev-vdW-DF2": 1.31, "RPBE": 0.69, "ωB97M-V on a cluster": 1.72}, "agreement": "The slab's 3 methods with dispersion agree on the sign, and span 0.23 eV, or 17% of r²SCAN+rVV10's value. RPBE, without dispersion, has the same sign as r²SCAN+rVV10.", "zero_point_term_to_add_eV": {"r²SCAN+rVV10": -0.02}}], "rate_constants": {"about": "log₁₀ of rates in s⁻¹ over one saddle at one site, by harmonic transition-state theory. Each takes its method's energies, and r²SCAN+rVV10's quantum vibrations of the atoms that the zero-point terms cover, with those under 50 cm⁻¹ raised to that. The spread is that of the methods with dispersion. It isn't the whole error, since tunnelling, other paths, anharmonic motion and the other atoms' entropy are left out. None is given where a barrier is too low for the theory, or from a molecule that the method binds by under 3kT. They haven't been checked against measurements, and aren't rates of growth or etching.", "tables": [{"of": "From the gas over the saddle. It's for a free site and an ideal gas at 1 Torr, and holds while adsorbed molecules mostly desorb again. None is given where they would mostly fill the site.", "rates": [{"celsius": 25, "log10_per_second": {"r²SCAN+rVV10": 3.7, "HSE06-D3(BJ)": 4.0, "rev-vdW-DF2": null, "RPBE": 1.1, "ωB97M-V on a cluster": 0.8}}, {"celsius": 250, "log10_per_second": {"r²SCAN+rVV10": 3.1, "HSE06-D3(BJ)": 3.3, "rev-vdW-DF2": null, "RPBE": 1.6, "ωB97M-V on a cluster": 1.4}}, {"celsius": 600, "log10_per_second": {"r²SCAN+rVV10": 3.0, "HSE06-D3(BJ)": 3.1, "rev-vdW-DF2": 4.4, "RPBE": 2.1, "ωB97M-V on a cluster": 2.0}, "spread_in_decades": 2.4}]}, {"of": "From the path's start over the saddle. The molecule can desorb instead, so this doesn't rank gases by how readily they react. Another stretch of the step rises by more than this barrier, so the whole step can be slower.", "rates": [{"celsius": 25, "log10_per_second": {"r²SCAN+rVV10": 10.1, "HSE06-D3(BJ)": 9.7, "rev-vdW-DF2": null, "RPBE": null, "ωB97M-V on a cluster": 6.7}}, {"celsius": 250, "log10_per_second": {"r²SCAN+rVV10": 11.5, "HSE06-D3(BJ)": 11.2, "rev-vdW-DF2": null, "RPBE": null, "ωB97M-V on a cluster": 9.5}}, {"celsius": 600, "log10_per_second": {"r²SCAN+rVV10": 12.3, "HSE06-D3(BJ)": 12.1, "rev-vdW-DF2": null, "RPBE": null, "ωB97M-V on a cluster": 11.1}}]}]}, "notes": ["A separate search over sites and conformers found no product of this equation alone that lies more than 0.05 eV below this path's.", "In the potential, 9 of the 9 paths that were found reached the product with no saddle."], "states": {"about": "All of these are r²SCAN+rVV10's, unless a key names another method. An atom's number is its place in the cell, and a bonded neighbour is any atom within about 1.3 times the sum of the covalent radii, which at a saddle can be a mere contact. Energies count from the surface before the step, with any arriving gas far away. An imaginary wavenumber is from DFT's curvature along a direction that the optimiser's model gave, so its size is roughly a lower limit. Stiff vibrations are the harmonic ones above 1300 cm⁻¹, of the atoms around the reacting bonds alone. An atom's moment is that within its Voronoi cell. A slab's gap and edges are those of the whole thin slab at its k-points, surface states and underside included, so they aren't the material's own. Those points omit Γ, so they can overstate even the slab's gap, and serve only to compare states. Where a molecule has no bound empty level, its LUMO is a state of its box. The dipole is the whole cell's, and is positive where its positive end is on top. Bader's charges are left out where their basins were doubtful, and on a slab with covalent bonds between like atoms, where their signs can mislead. Hirshfeld's are on another scale, and are usually several times smaller. ", "in_order": [{"state": "the surface before the step", "is": "a minimum", "stiff_vibrations_per_cm": [2159], "bonded_neighbours_Å": {"Si49": "Si48 2.34, Si41 2.34, Si52 2.40"}, "hirshfeld_charges_e": {"Si49": 0.01}, "moments_muB": {"cell": 1.0, "Si49": 0.67}, "gap_eV": {"r²SCAN+rVV10": 1.12, "HSE06-D3(BJ)": 1.47}, "band_edges_from_the_vacuum_eV": {"r²SCAN+rVV10": {"highest_filled": -5.1, "lowest_empty": -3.97}, "HSE06-D3(BJ)": {"highest_filled": -5.29, "lowest_empty": -3.82}}, "dipole_e_Å": 0.03}, {"state": "the arriving gas", "is": "a molecule of IF₅", "lengths_Å": {"F85–I80": 1.82}, "bonded_neighbours_Å": {"I80": "F85 1.82, F83 1.88, F81 1.88, F82 1.88, F84 1.88", "F85": "I80 1.82"}, "hirshfeld_charges_e": {"I80": 0.96, "F85": -0.14}, "homo_lumo_gap_eV": {"r²SCAN+rVV10": 6.35, "HSE06-D3(BJ)": 7.42}}, {"state": "the path's start", "is": "a minimum", "energy_eV": -0.34, "lengths_Å": {"Si49–F85": 3.62, "F85–I80": 1.82}, "stiff_vibrations_per_cm": [2161], "bonded_neighbours_Å": {"Si49": "Si41 2.34, Si48 2.34, Si52 2.39", "I80": "F85 1.82, F84 1.88, F82 1.89, F83 1.89, F81 1.90", "F85": "I80 1.82"}, "hirshfeld_charges_e": {"Si49": 0.02, "I80": 0.97, "F85": -0.14}, "moments_muB": {"cell": 1.0, "Si49": 0.62}, "gap_eV": {"r²SCAN+rVV10": 1.11, "HSE06-D3(BJ)": 1.46}, "dipole_e_Å": -0.02}, {"state": "the saddle", "is": "a saddle", "energy_eV": -0.13, "lengths_Å": {"Si49–F85": 2.55, "F85–I80": 1.91}, "angles_deg": {"I80–F85–Si49": 168}, "stiff_vibrations_per_cm": [2164], "bonded_neighbours_Å": {"Si49": "Si48 2.33, Si41 2.33, Si52 2.39", "I80": "F84 1.90, F83 1.90, F82 1.90, F81 1.91, F85 1.91", "F85": "I80 1.91"}, "hirshfeld_charges_e": {"Si49": 0.06, "I80": 0.92, "F85": -0.16}, "moments_muB": {"cell": 1.0, "Si49": 0.45, "I80": 0.12}, "gap_eV": {"r²SCAN+rVV10": 0.76, "HSE06-D3(BJ)": 1.06}, "dipole_e_Å": 0.1}, {"state": "the path's end", "is": "a minimum", "energy_eV": -3.06, "lengths_Å": {"Si49–F85": 1.62, "F85–I80": 3.64}, "stiff_vibrations_per_cm": [2172], "bonded_neighbours_Å": {"Si49": "F85 1.62, Si41 2.35, Si48 2.37, Si52 2.40", "I80": "F84 1.86, F83 1.95, F82 1.96", "F85": "Si49 1.62"}, "hirshfeld_charges_e": {"Si49": 0.17, "I80": 0.66, "F85": -0.2}, "moments_muB": {"cell": 1.0, "Si36": 0.46, "Si48": 0.11}, "gap_eV": {"r²SCAN+rVV10": 0.57, "HSE06-D3(BJ)": 0.91}, "dipole_e_Å": -0.7, "other_bonds_since_the_reactants": "Si48–F81 formed, and Si36–Si48 and I80–F81 parted"}, {"state": "the surface after the step", "is": "a minimum", "lengths_Å": {"Si49–F85": 1.62}, "stiff_vibrations_per_cm": [2159], "bonded_neighbours_Å": {"Si49": "F85 1.62, Si41 2.35, Si48 2.35, Si52 2.41", "F85": "Si49 1.62"}, "hirshfeld_charges_e": {"Si49": 0.18, "F85": -0.2}, "gap_eV": {"r²SCAN+rVV10": 1.65, "HSE06-D3(BJ)": 2.09}, "band_edges_from_the_vacuum_eV": {"r²SCAN+rVV10": {"highest_filled": -5.44, "lowest_empty": -3.79}, "HSE06-D3(BJ)": {"highest_filled": -5.7, "lowest_empty": -3.62}}, "dipole_e_Å": -0.09}, {"state": "the leaving gas", "is": "a molecule of IF₄", "bonded_neighbours_Å": {"I80": "F82 1.92, F84 1.92, F81 1.92, F83 1.92"}, "hirshfeld_charges_e": {"I80": 0.85}, "moments_muB": {"molecule": 1.0, "I80": 0.52, "F81": 0.12, "F82": 0.12, "F83": 0.12}, "homo_lumo_gap_eV": {"r²SCAN+rVV10": 1.71, "HSE06-D3(BJ)": 2.67}}]}, "structures": {"about": "Positions in Å of the reacting groups and the atoms that hold them, with the vacuum along +z. The minima and saddles are r²SCAN+rVV10's. The slab is periodic in its plane, so two bonded atoms may be printed a cell apart.", "the path's start": "Si41 4.15 6.73 13.71; Si48 1.43 4.00 13.72; Si49 3.25 4.90 14.87; Si52 4.94 3.21 14.93; I80 0.52 6.18 18.05; F81 0.17 5.53 16.30; F82 -0.74 4.93 18.71; F83 2.09 7.00 17.40; F84 1.18 6.40 19.80; F85 1.61 4.72 18.09", "the saddle": "Si41 4.16 6.74 13.71; Si48 1.41 3.99 13.71; Si49 3.27 4.88 14.80; Si52 4.96 3.20 14.92; I80 1.17 5.73 18.62; F81 -0.19 5.73 17.28; F82 1.00 3.83 18.73; F83 1.62 7.51 18.13; F84 2.82 5.61 19.56; F85 2.27 5.31 17.10", "the path's end": "Si41 4.17 6.72 13.70; Si48 1.14 4.29 14.27; Si49 3.32 4.92 14.96; Si52 4.98 3.20 14.94; I80 -0.16 5.67 18.13; F81 0.37 5.16 15.50; F82 -1.35 4.13 17.92; F83 0.81 7.25 18.73; F84 -0.97 5.79 19.81; F85 3.08 5.39 16.49"}, "notes_on_the_results": {"doubts": ["By the path's end, Si48–F81 formed, and Si36–Si48 and I80–F81 parted too. The equation doesn't show that, and the energies include it."]}, "run_times": ["search for the step's paths with the learned potential PET-MAD and D3(BJ) (85 atoms): 1,935 s on 16 vCPUs (AMD EPYC).", "starts for a second search with the learned potential PET-MAD and D3(BJ) (85 atoms): 354 s on 8 vCPUs (AMD EPYC).", "searches for saddles and their ends with a learned potential, and not DFT (85 atoms): 121 s on one shared H100.", "search for the lowest product with the learned potential PET-MAD and D3(BJ) (85 atoms): 126 s on 16 vCPUs (AMD EPYC).", "first guesses at the step's saddles with the learned potential PET-MAD and D3(BJ) (85 atoms): 256 s on 16 vCPUs (AMD EPYC).", "relaxations with a learned potential, and not DFT (80 atoms): 7 s on one shared H100.", "checks of the proposed structures with the learned potential PET-MAD and D3(BJ) (85 atoms): 36 s on 8 vCPUs (AMD EPYC).", "single points of a molecule or a capped cluster in HSE06-D3(BJ), ωB97M-V, r²SCAN+rVV10, in a triple-zeta basis, in PySCF, 2 runs (32 to 33 atoms): 366 to 938 s each on 16 vCPUs (AMD EPYC).", "single points of a molecule or a capped cluster in HSE06-D3(BJ), ωB97M-V, r²SCAN+rVV10, in a triple-zeta basis, in PySCF, 2 runs (5 to 6 atoms): 48 to 120 s each on 8 vCPUs (AMD EPYC).", "single points of a molecule or a capped cluster in HSE06-D3(BJ), ωB97M-V, r²SCAN+rVV10, in a triple-zeta basis, in PySCF, 3 runs (38 atoms): 1,021 to 2,135 s each on 32 vCPUs (AMD EPYC)."]}